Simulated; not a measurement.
{"formula": "TiTaZn", "space_group": "Cmme", "property": "magnetic ground state among collinear orders", "method": {"name": "r²SCAN", "program": "dft", "known_error": "On metals with no moment on V to Ni or in an f shell in our tests, it told rightly whether a magnet has a net moment or is an antiferromagnet in 4 of 7, gave moments to 7 of 18 that have no magnetic order, and made weak magnets' moments several times too large. Its competing phases and elements may have used any of our builds. Put on one zero, their energies agreed within 0.13 meV per atom in nine of ten, but about one magnetic run in fifty ended in another state."}, "notes": ["The moments are spins alone, and a site's is that within a sphere whose radius is about 0.4 of its atom's shortest bond.", "The values with spin–orbit coupling rest on a further run, with no atom moved and the spins started along c. All the others leave it out.", "r²SCAN can give a metal moments that are too large, or that the real one lacks, and can choose the wrong order."], "caution": "Some of these results are doubtful; see the notes after them.", "values": {"magnetic_order": "antiferromagnetic", "kind_of_order_is_decided_in_this_method": false, "net_moment_μB_per_formula_unit": 0.0, "site_moments_μB": {"Ti": [0.61, -0.61], "Ta": [0.05, -0.05]}, "with_spin_orbit": {"sizes_of_spin_moments_μB": {"Ti": 0.62}}, "without_it_on_the_same_k_points": {"sizes_of_spin_moments_μB": {"Ti": 0.62}}, "list_of_orders": [{"order": "the ground state's order (spins opposed in none of the Ti–Ti pairs at 2.77 Å, all at 6.34 Å, none at 7.20 Å and all at 7.22 Å)", "energy_meV_per_magnetic_atom": -4.1}, {"order": "spins opposed in none of the Ti–Ti pairs at 2.77 Å, none at 6.34 Å, none at 7.20 Å and all at 7.22 Å", "energy_meV_per_magnetic_atom": -3.9}, {"order": "spins opposed in none of the Ti–Ti pairs at 2.77 Å, all at 6.34 Å, none at 7.20 Å and none at 7.22 Å", "energy_meV_per_magnetic_atom": -1.8}, {"order": "parallel spins", "energy_meV_per_magnetic_atom": 0}]}, "structure": {"cell": {"a": 3.605, "b": 4.204, "c": 13.047}, "sites": [["Ti", "4g", 0, 0.25, 0.2323], ["Ta", "4g", 0, 0.25, 0.5928], ["Zn", "4g", 0, 0.25, 0.9271]], "relaxed_in": "r²SCAN", "starting_structure": "a calculated one from the Alexandria database"}, "ground_state": {"method": "r²SCAN", "program": "dft", "energy_above_hull_meV_per_atom": 121}, "notes_on_the_results": {"notes": ["By their coarse meshes of k-points, the list's energies can be several meV off.", "The crystal's relaxation began in space group Aem2 with 6 atoms in the primitive cell, and ended within 0.03 Å of the higher symmetry of space group Cmme.", "The magnetic order is undecided, since the lowest states are too close to rank with confidence. One of them has a net moment of 0.6 μB per formula unit, and the values are for another. Spins are parallel out to 5.80 Å, and opposed in all of the Ti–Ti pairs at 6.32 Å and in all at 6.42 Å. The spins form alternating (001) layers, 6.1 to 7.0 Å apart.", "This is the lowest state found from 13 collinear starts. The list's distances and energies, per Ti, are from rougher runs with fewer k-points, on the structure to which parallel spins first relaxed. With the two compared states relaxed and with the full k-points, this state lies 1.0 meV per Ti below parallel spins. The list leaves out further states, from +8.8 up."]}}